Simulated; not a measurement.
{"formula": "CaAuSi", "space_group": "Imm2", "property": "surface energy and work function", "of": {"face": "(0 1 1)", "terminations": ["Au, with Ca at 0.11 Å beneath it as cut", "Ca, with Si at 0.14 Å beneath it as cut"]}, "method": {"name": "r²SCAN on a slab", "program": "dft", "known_error": "In our r²SCAN tests, work functions were 0.2 eV too low on average and up to 0.7 (37 faces of 16 crystals), and five elements' mean surface energies within 21% of measurement; compounds' are untested."}, "notes": ["The surface stress is rough: in our test on one face of a metal, it went from 0.8 to 1.9 N/m with the mesh and the thickness.", "The cut breaks 13.0 Ca–Au (3.01 to 3.12 Å), 13.0 Ca–Si (3.19 to 3.33 Å), 4.3 Au–Si (2.63 Å) and 4.3 Ca–Ca (3.59 Å) bonds per nm², for the two new faces together.", "The slab's two sides differ, so its energy and stress are their means, and any pair of numbers is in the order of the terminations.", "The slab is bare and stoichiometric. A learned potential (PET-OMat) chose its cut and starting positions, from which r²SCAN relaxed it, with its middle held. A reconstruction may have been missed, and no other thickness was tried.", "The values leave out spin–orbit coupling."], "structure": {"cell": {"a": 4.445, "b": 7.085, "c": 7.632}, "sites": [["Ca", "2a", 0, 0, 0], ["Ca", "2b", 0, 0.5, 0.0755], ["Au", "4d", 0, 0.2221, 0.3745], ["Si", "4d", 0, 0.3207, 0.7071]], "relaxed_in": "r²SCAN", "starting_structure": "a calculated one from the Open Quantum Materials Database", "slab": {"atoms": 18, "thickness_A": 15.6, "surface_cell": {"a": 4.44, "b": 5.66, "gamma": 66.9}}}, "values": {"mean_surface_energy_J_per_m2": 0.8, "work_function_eV": [2.75, 2.83], "mean_tensile_surface_stress_averaged_over_directions_N_per_m": 0.7, "outer_atoms_move_out_from_slab_middle_A": [{"Au": -0.26}, {"Ca": 0.07}]}, "ground_state": {"method": "r²SCAN", "program": "dft", "energy_above_hull_meV_per_atom": 0, "magnetic_order": "none"}, "run_times": {"this_property": ["The learned potential PET-OMat, first guess at the structure, which DFT may not use (6 atoms): 11 s on 4 vCPUs (Intel Xeon).", "The learned potential PET-OMat, screening and relaxations of candidate slabs, 3 runs (at most 112 atoms): from 39 s (1 face) to 1.8 min (12 faces) on 16 vCPUs, summing to 3.1 min.", "r²SCAN relaxation in a fixed cell, 5 runs (cell with vacuum): from 24 s (24 atoms, 49 k-points, 4 steps) to 5.0 min (48 atoms, 28 k-points, 5 steps) on 16 vCPUs, summing to 7.9 min.", "r²SCAN single point, 10 runs: from 18 s (6 atoms, 13×13×13 k-mesh) to 2.9 min (48 atoms, 50 k-points, cell with vacuum) on 16 vCPUs, summing to 9.6 min.", "Together these used 5.5 vCPU-hours.", "These runs were for 5 cuts of its faces together."]}}